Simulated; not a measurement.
{"formula": "NpRh3H", "space_group": "Pm-3m", "property": "electric field gradients and quadrupole couplings", "method": {"name": "r²SCAN", "program": "dft", "known_error": "In our tests on 74 crystals, none a known magnet or with a U, 83 quadrupole couplings lay typically 10% from the measured ones, but small ones can be far off, and in four salts with nearly degenerate d orbitals Fe's Mössbauer splittings were mostly 1.6 to 3 times too large."}, "notes": ["The gradients are for atoms at rest. Vzz is the tensor's principal value of largest size. A coupling is the size of eQVzz/h, for the isotope's tabulated quadrupole moment Q (Stone, IAEA, INDC(NDS)-0833, 2021).", "Spin–orbit coupling is left out, which can move the gradients at and beside Np. In our tests it moved some heavy elements' by next to nothing, and Bi's in Bi₂Se₃ by over half.", "Our tests had no ²H.", "The remaining notes are on the crystal's structure and ground state.", "A partly filled 5f shell has several states in r²SCAN, and a calculation can end in one that is up to 0.1 eV per atom above the lowest, with another gap and another ranking of the magnetic orders. In our tests, r²SCAN's volumes for metals with moments on uranium, plutonium or americium ran from 6% too small to 15% too large.", "The ground state's moments on neptunium are the spins alone, without the orbital moments that spin–orbit coupling brings. The real moments on neptunium, and their order, may be quite different, and in many such metals they vanish.", "DFT can miss strong correlation in the 5f bands of neptunium, so the real states at the Fermi level may be quite different.", "r²SCAN can give a metal moments that are too large, or that the real one lacks, and can choose the wrong order."], "caution": "Some of these results are doubtful; see the notes after them.", "structure": {"cell": {"a": 4.07}, "sites": [["Np", "1a", 0, 0, 0], ["Rh", "3c", 0, 0.5, 0.5], ["H", "1b", 0.5, 0.5, 0.5]], "relaxed_in": "r²SCAN", "starting_structure": "a calculated one from the Alexandria database"}, "values": {"sites": {"Np": {"Vzz_1e21_V_per_m2": null}, "Rh": {"Vzz_1e21_V_per_m2": -3.75, "asymmetry": 0.0, "Vzz_axis": "along ⟨100⟩ (towards a neighbouring H)"}, "H": {"Vzz_1e21_V_per_m2": -0.02}}}, "ground_state": {"method": "r²SCAN", "program": "dft", "energy_above_hull_meV_per_atom": 0, "magnetic_order": "antiferromagnetic", "kind_of_order_is_decided_in_this_method": false}, "notes_on_the_results": {"notes": ["In 10²¹ V/m², Vzz comes out as +0.12 (asymmetry 0.00) at Np. That isn't given as a value, since the f shell may be partly filled, and this calculation can't be relied on for which of its orbitals are filled.", "At Rh, a coarser mesh of k-points changes the gradient by 20%.", "Among the atoms of Rh, Vzz lies along 3 different directions.", "At H, a coarser mesh of k-points may change the gradient by up to a quarter, or by 0.04 × 10²¹ V/m² where it is small.", "At H the asymmetry comes out as 0.00, and 2H's coupling and highest NQR line as 0.0013 and 0.001 MHz. Only Vzz is given as a value, and it shows only that the gradient is near zero, since in a metal so small a one may be mostly the k-mesh's noise.", "The gradients are those of the magnetic state, whose order, uneven filling of the orbitals or slight distortion can give a site a gradient or an asymmetry that the structure's symmetry forbids. Where it makes a site's atoms differ, the largest is given. Vzz runs from −3.75 to −3.60 at Rh. An NQR line leaves out the hyperfine field of that order, which would split it.", "The remaining notes are on the crystal's structure and ground state.", "In its magnetic order, a distortion strains the crystal by up to 0.2%, which is averaged out in the structure that is given.", "Its orders lie further apart than couplings of spins could put them, mostly by their fillings of the 5f orbitals, so the order is in doubt."]}, "run_times": {"this_property": ["r²SCAN single point with electric field gradients, 2 runs (10 atoms, spin-polarised): 2.1 min (2,744 k-points) and 3.8 min (1,408 k-points) on 16 vCPUs (Intel Xeon).", "r²SCAN single point (10 atoms, 648 k-points, spin-polarised): 4.0 min on 4 vCPUs (Intel Xeon).", "Together these used 1.9 vCPU-hours."]}}